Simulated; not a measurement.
{"property": "migration barrier of a dopant or an impurity", "host": "Nb", "host_structure": "bcc", "guest": "Ti", "defect": "Ti on a site of Nb, paired with a vacancy of Nb", "definition": "The highest point of the lowest path that was found on which the guest can travel without end in at least one direction, counted from the defect's lowest form (a form is a relaxed local minimum). As for diffusion in equilibrium, the path needn't pass through that form, though a guest that starts there has to get out of it first. Only paths on which the vacancy stays within 4.7 Å of the guest's site count, so the path has any way that the vacancy needs round the guest as well as their exchange. It leaves out the energy to form the vacancy.", "method": "Plane-wave PAW DFT in our DFT code, on the host's r²SCAN lattice, with the supercell fixed and all atoms free. Forms were relaxed from many starts and joined by climbing-image elastic bands, in r²SCAN at 420 eV, in 128 sites with 2×2×2 k-points. In all it took 11 relaxations and 14 bands in r²SCAN. r²SCAN's barrier is from single points on the deciding structures, at 520 eV with 4×4×4 k-points. It has no spin polarisation. There is no zero-point, thermal, spin–orbit or added dispersion term.", "known_errors": "r²SCAN missed 10 measured activation energies of solutes in Cu and Al by 0.23 eV on average (at worst 0.56 too low). No other host was checked. The search can miss a lower form or path. A second one, with other random starts and twice the effort, moved 3 of 97 barriers by over 0.1 eV. VASP, on the same structures, came within 0.02 eV of 18 r²SCAN barriers of closed-shell defects in hosts with a gap, on average, and 0.11 at worst.", "migration_barrier_eV": {"r2SCAN": 0.5}, "r2SCAN_barrier_is_for_travel": "in all three dimensions", "highest_hop_in_which_the_guest_moves": {"top_over_the_lowest_form_eV": {"r2SCAN": 0.4}, "top_over_its_own_lower_end_in_r2SCAN_as_relaxed_eV": 0.44}, "diffusion_by_thermal_vacancies": {"about": "The activation energy is the formation energy, less the binding (positive if they attract), plus the migration barrier, all in r²SCAN.", "r2SCAN_vacancy_formation_eV": 2.82, "r2SCAN_binding_of_the_lowest_pair_eV": 0.17, "r2SCAN_activation_energy_eV": 3.15}, "directions": {"about": "These are r²SCAN's as relaxed, and those by extent count from form A. Directions and planes are in the conventional cell, and stand for their equivalents, which together may span more dimensions than one path does. All but the lowest had a lighter search, and so are upper bounds.", "r2SCAN_barriers_by_extent_of_travel_eV": {"in all three dimensions": 0.52}}, "path": {"about": "Structures and energies here are r²SCAN's as relaxed, before the final single points, and energies count from form A. A letter stands for all of a form's copies by symmetry, and a hop may be taken either way. Up to five of the lowest forms are listed, with those on the path. Other atoms than those named may lie well off their sites.", "forms": {"A": {"r2SCAN_energy_eV": 0.0, "is": "Ti on a site of Nb, with a site of Nb empty 2.9 Å from its own. Nearest to the guest are 10 Nb at 2.86 to 3.05 Å and 3 Nb at 3.41 Å."}, "B": {"r2SCAN_energy_eV": 0.04, "is": "Ti on a site of Nb, with a site of Nb empty 3.3 Å from its own. Nearest to the guest are 13 Nb at 2.78 to 3.24 Å."}, "C": {"r2SCAN_energy_eV": 0.12, "is": "Ti on a site of Nb, with a site of Nb empty 4.7 Å from its own. Nearest to the guest are 8 Nb at 2.86 to 2.90 Å and 6 Nb at 3.24 to 3.30 Å."}}, "hops": [{"hop": 1, "between": ["A", "B"], "largest_moves": "Nb by 2.5 Å and Ti by 0.4 Å", "r2SCAN_energies_along_it_eV": [0.0, 0.03, 0.29, 0.52, 0.48, 0.17, 0.06, 0.04], "is_the_highest": true}, {"hop": 2, "between": ["A", "A"], "largest_moves": "Ti by 2.3 Å", "r2SCAN_energies_along_it_eV": [0.0, 0.03, 0.21, 0.44, 0.23, 0.03, 0.0]}], "a_sequence_of_hops_that_repeats": [1, 1, 2], "at_the_highest_saddle": "Nearest to the guest are 8 Nb at 2.78 to 2.96 Å and 5 Nb at 3.17 to 3.26 Å."}, "r2SCAN_as_relaxed_by_sites_in_the_supercell_eV": {"128": 0.52}, "structures": {"about": "The cells are the host's r²SCAN ones. The atoms are those within 4.5 Å of the guest, in Å from it, as r²SCAN relaxed them. The saddle needn't lie beside the lowest form.", "space_group": "Im-3m (229)", "conventional_cell_ang": [[3.303, 0.0, 0.0], [0.0, 3.303, 0.0], [0.0, 0.0, 3.303]], "supercell_ang": [[0.0, 13.213, 0.0], [13.213, 0.0, 0.0], [0.0, 0.0, -13.213]], "lowest_form": ["Ti 0.00 0.00 0.00", "Nb -1.92 1.50 -1.50", "Nb 1.50 1.50 1.92", "Nb 1.50 -1.92 -1.50", "Nb -1.77 1.53 1.77", "Nb -1.77 -1.77 -1.53", "Nb 1.53 -1.77 1.77", "Nb -1.75 -1.75 1.75", "Nb -0.07 3.05 0.07", "Nb -0.07 -0.07 -3.05", "Nb 3.05 -0.07 0.07", "Nb -3.41 -0.14 0.14", "Nb -0.14 -3.41 0.14", "Nb -0.14 -0.14 3.41", "Nb -0.11 3.06 -3.06", "Nb 3.06 3.06 0.11", "Nb 3.06 -0.11 -3.06"], "highest_saddle": ["Ti 0.00 0.00 0.00", "Nb -1.54 1.63 -1.63", "Nb 1.79 -1.53 1.53", "Nb -1.58 -1.65 1.65", "Nb -1.53 -1.68 -1.70", "Nb -1.53 1.70 1.67", "Nb 2.58 0.83 -0.83", "Nb 1.77 1.66 1.70", "Nb 1.77 -1.70 -1.66", "Nb -3.17 0.03 -0.03", "Nb 0.22 3.20 0.00", "Nb 0.22 0.00 -3.20", "Nb 0.08 0.00 3.26", "Nb 0.08 -3.26 0.00", "Nb 0.30 3.16 -3.16"]}, "warnings_in_any_run_including_those_set_aside": {"cutoff_below_recommended": "The cutoff of 420 eV is below the recommended 500 eV.", "neb_end_point": "The first end point is at least 0.036 eV higher than another geometry on the same side of the energy maximum, so the barrier from this end point is underestimated."}, "run_times": ["a stretch of the search, which is many r²SCAN relaxations and elastic bands, in our DFT code, 2 runs (127 atoms): 5,785 to 6,442 s each on 32 vCPUs (AMD EPYC).", "r²SCAN single point, at the higher cutoff and on the finer mesh, in our DFT code, 6 runs (127 atoms): 448 to 693 s each on 16 vCPUs (AMD EPYC).", "r²SCAN relaxation and single point of a cell without the pair, in our DFT code, 3 runs (127 to 128 atoms): 572 to 763 s each on 16 vCPUs (AMD EPYC)."]}